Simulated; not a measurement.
{"formula": "Zr4FeAl", "space_group": "P4/mcc", "property": "Bader charges", "method": {"name": "r²SCAN, with Bader's analysis of the density", "program": "our DFT code", "known_error": "In our tests on over 100 crystals, our DFT code's and VASP's mean charges of an element differed by 0.01 e in the median, and by about 0.3 e at most, in perchlorates, where our DFT code's match a calculation with all the electrons."}, "notes": ["A Bader charge is not an oxidation state: in a salt it's usually smaller, and in an alloy it also counts how the atoms share the space.", "Our own script averages the atoms' charges, and gives any maximum of the density on a bond between two like atoms of a non-metal or metalloid to those atoms.", "Electrons between the atoms, as in an electride, count as an atom's unless the density has a maximum there.", "The remaining notes are on the crystal's structure and ground state.", "r²SCAN puts the magnetic metals Cr, Fe and Co too low in energy beside many of their compounds, so one that has been made can seem unstable, most of all where that element is among its competing phases.", "r²SCAN can give a metal moments that are too large, or that the real one lacks, and can choose the wrong order."], "caution": "The crystal's structure or ground state is in some doubt; see the notes after the results.", "values": {"mean_charges_e": {"Zr": 0.73, "Fe": -1.61, "Al": -1.29}, "mean_basin_volumes_Å3": {"Zr": 19.5, "Fe": 20.4, "Al": 22.6}}, "structure": {"cell": {"a": 6.716, "c": 5.357}, "sites": [["Zr", "8m", 0.1493, 0.3305, 0], ["Fe", "2a", 0, 0, 0.25], ["Al", "2c", 0.5, 0.5, 0.25]], "relaxed_in": "r²SCAN", "starting_structure": "a calculated one from the Alexandria database"}, "ground_state": {"method": "r²SCAN", "program": "our DFT code", "energy_above_hull_meV_per_atom": 81, "magnetic_order": "antiferromagnetic", "kind_of_order_is_decided_in_this_method": false}, "notes_on_the_results": {"notes": ["The remaining notes are on the crystal's structure and ground state.", "The magnetic order is undecided, since the lowest states are too close to rank with confidence."]}, "run_times": {"this_property": ["Our DFT code, r²SCAN single point with Bader charges (24 atoms, 180 k-points, spin-polarised): 56 s on 16 vCPUs (AMD EPYC)."]}}